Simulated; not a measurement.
{"formula": "CsBr", "space_group": "Pm-3m", "property": "the elastic constants, and the bulk, shear and Young's moduli", "method": {"name": "small strains, starting from the crystal as relaxed in optB86b-vdW", "program": "VASP 6.6.1", "run_in": "optB86b-vdW", "as_run": ["VASP strained the relaxed crystal, in optB86b-vdW."], "in_general": "The cell is strained slightly along each independent direction, its atoms are relaxed, and the elastic constants are read from the stresses, in the ground state's own method and magnetic order. The moduli are Hill's means for a dense polycrystal at 0 K. They say how a perfect crystal gives at first, and nothing of when it yields or breaks. Our DFT code, VASP or ABINIT gives the forces and stresses, and our own scripts fit the constants to them. Outside our DFT code they also relax the atoms, and they correct VASP's stress for its cutoff."}, "notes": ["VASP strained the relaxed crystal, in optB86b-vdW."], "values": {"bulk_modulus_in_GPa": 17, "shear_modulus_in_GPa": 11, "Young's_modulus_in_GPa": 26}, "structure": {"cell": {"a": 4.263}, "sites": [["Cs", "1a", 0, 0, 0], ["Br", "1b", 0.5, 0.5, 0.5]], "relaxed_in": "optB86b-vdW", "starting_structure": "a measured one from the Crystallography Open Database"}, "notes_on_the_results": {"notes": ["Elastic constants in GPa (atoms relaxed under strains of about 1%): C₁₁ = 32.3, C₁₂ = 9.3, C₄₄ = 10.1.", "A polycrystal, by Hill's mean: bulk modulus 16.9 GPa, shear modulus 10.6 GPa, Young's modulus 26.4 GPa, Poisson's ratio 0.24."]}, "run_times": {"this_calculation": ["The learned potential PET-OMat, finite-difference Hessian to precondition DFT's relaxation, 2 runs (2 atoms): 1 s each on 4 vCPUs (AMD EPYC).", "VASP, optB86b-vdW relaxation in a fixed cell for the elastic constants, 2 runs (2 atoms, 256 k-points, 1 step): 14 to 17 s each on 16 vCPUs.", "Together these used 8.4 vCPU-minutes."]}}